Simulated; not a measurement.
{"formula": "SrGa3(BO3)4", "space_group": "R32", "property": "surface energy and work function", "of": {"face": "(1 1 -2 0)", "terminations": ["O, with 2 O at 0.16 Å and Ga at 0.33 Å beneath it as cut", "4 O, with 2 Ga at 0.16 Å beneath it as cut"]}, "method": {"name": "r²SCAN on a slab", "program": "dft", "known_error": "In our r²SCAN tests on four faces of Fe and Ni, work functions were 0.25 to 1.0 eV too low, and Fe's mean surface energy matched measurement; other magnets' are untested."}, "notes": ["The slab was started in the crystal's magnetic order, and no other was tried at the face.", "The surface stress is rough: in our test on one face of a metal, it went from 0.8 to 1.9 N/m with the mesh and the thickness.", "The cut breaks 14.3 Ga–O (2.01 to 2.02 Å) and 4.8 Sr–O (2.47 Å) bonds per nm², for the two new faces together.", "The slab's two sides differ, so its energy and stress are their means, and any pair of numbers is in the order of the terminations.", "The slab is bare and stoichiometric. A learned potential (PET-OMat) chose its cut and starting positions, from which r²SCAN relaxed it, with its middle held. A reconstruction may have been missed, and no other thickness was tried.", "The remaining notes are on the crystal's structure and ground state.", "Without a U, r²SCAN can turn an insulating oxide or halide with moments into a metal.", "r²SCAN can give a metal moments that are too large, or that the real one lacks, and can choose the wrong order."], "caution": "Some of these results are doubtful; see the notes after them.", "values": {"mean_surface_energy_J_per_m2": 1.05, "work_function_eV": [6.16, 7.56], "mean_tensile_surface_stress_averaged_over_directions_N_per_m": 2.5, "outer_atoms_move_out_from_slab_middle_A": [{"O": -0.01}, {"O": 0.15}]}, "structure": {"cell": {"a": 9.497, "c": 7.665}, "sites": [["Sr", "3a", 0, 0, 0], ["Ga", "9d", 0.5547, 0, 0], ["B", "3b", 0, 0, 0.5], ["B", "9e", 0.442, 0, 0.5], ["O", "9e", 0.5889, 0, 0.5], ["O", "9e", 0.855, 0, 0.5], ["O", "18f", 0.0302, 0.2204, 0.1944]], "relaxed_in": "r²SCAN", "starting_structure": "a calculated one from the Alexandria database", "slab": {"atoms": 60, "thickness_A": 14.2, "surface_cell": {"a": 6.05, "b": 7.5, "gamma": 112.0}}}, "ground_state": {"method": "r²SCAN", "program": "dft", "energy_above_hull_meV_per_atom": 84, "magnetic_order": "ferromagnetic", "kind_of_order_is_decided_in_this_method": false}, "notes_on_the_results": {"notes": ["Those differ slightly, which adds to the error of any difference between the runs, and can by itself fail a check.", "The remaining notes are on the crystal's structure and ground state.", "The magnetic order is undecided, since a rougher run with opposed spins, which are slight within the atomic spheres, ended near or below parallel spins and wasn't followed up.", "The ground state's Fermi level lies about 0.2 eV below a gap of about 5.2 eV, with 1 hole between them for every 20 atoms. A functional without exact exchange, or a high symmetry, can spread out a carrier that the real crystal traps."]}, "run_times": {"this_property": ["The learned potential PET-OMat, first guess at the structure, which DFT may not use (20 atoms): 12 s on 4 vCPUs (Intel Xeon).", "The learned potential PET-OMat, screening and relaxations of candidate slabs, 4 runs: from 1.7 min (at most 96 atoms, 1 face) to 20 min (at most 200 atoms, 7 faces) on 16 vCPUs, summing to 31 min.", "r²SCAN relaxation in a fixed cell (80 atoms, 20 k-points, spin-polarised, cell with vacuum, 23 steps): 72 min on 16 vCPUs (AMD EPYC).", "r²SCAN single point, 9 runs (spin-polarised): from 90 s (20 atoms, 1,008 k-points) to 9.3 min (80 atoms, 48 k-points, cell with vacuum) on 16 vCPUs, summing to 31 min.", "r²SCAN single point with band energies (80 atoms, 48 k-points, bands at 17 k-points, spin-polarised, cell with vacuum): 7.2 min on 16 vCPUs (Intel Xeon).", "r²SCAN relaxation in a fixed cell, 4 runs (spin-polarised, cell with vacuum): from 2.4 min (60 atoms, 24 k-points, 8 steps) to 4.5 min (40 atoms, 36 k-points, 6 steps) on 16 vCPUs, summing to 14 min.", "Together these used 41 vCPU-hours.", "These runs were for 5 cuts of its faces together."]}}